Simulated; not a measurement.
{"formula": "Mg17AgAl11", "space_group": "Cm", "property": "Bader charges", "method": {"name": "r²SCAN, with Bader's analysis of the density", "program": "our DFT code", "known_error": "In our tests on over 100 crystals, our DFT code's and VASP's mean charges of an element differed by 0.01 e in the median, and by about 0.3 e at most, in perchlorates, where our DFT code's match a calculation with all the electrons."}, "notes": ["Sites are numbered by element in the order of the structure's list, and are given only where an element's atoms differ by 0.05 e or more.", "A Bader charge is not an oxidation state: in a salt it's usually smaller, and in an alloy it also counts how the atoms share the space.", "Our own script averages the atoms' charges, and gives any maximum of the density on a bond between two like atoms of a non-metal or metalloid to those atoms.", "Electrons between the atoms, as in an electride, count as an atom's unless the density has a maximum there."], "structure": {"cell": {"a": 10.454, "b": 14.746, "c": 9.041, "beta": 125.25}, "sites": [["Mg", "2a", 0, 0, 0], ["Mg", "2a", 0.0017, 0, 0.6548], ["Mg", "2a", 0.3197, 0, 0.7159], ["Mg", "2a", 0.346, 0, 0.346], ["Mg", "2a", 0.6054, 0, 0.2909], ["Mg", "4b", 0.0156, 0.3017, 0.3173], ["Mg", "4b", 0.0433, 0.3584, 0.0014], ["Mg", "4b", 0.2011, 0.1993, 0.6855], ["Mg", "4b", 0.3283, 0.3285, 0.0011], ["Mg", "4b", 0.3428, 0.3415, 0.4005], ["Mg", "4b", 0.4479, 0.1563, 0.6067], ["Ag", "2a", 0.6338, 0, 0.8241], ["Al", "2a", 0.814, 0, 0.1817], ["Al", "4b", 0.0929, 0.0924, 0.3676], ["Al", "4b", 0.1839, 0.1825, 0.1862], ["Al", "4b", 0.2274, 0.4084, 0.6368], ["Al", "4b", 0.2773, 0.0903, 0.0014], ["Al", "4b", 0.4984, 0.3172, 0.8147]], "relaxed_in": "r²SCAN", "starting_structure": "a calculated one from the Materials Project"}, "values": {"mean_charges_e": {"Mg": 1.38, "Ag": -2.79, "Al": -1.87}, "charges_of_unlike_sites_e": {"Mg1": 1.51, "Mg2": 1.39, "Mg3": 1.35, "Mg4": 1.39, "Mg5": 1.34, "Mg6": 1.35, "Mg7": 1.37, "Mg8": 1.36, "Mg9": 1.39, "Mg10": 1.36, "Mg11": 1.36, "Al1": -1.6, "Al2": -1.93, "Al3": -1.92, "Al4": -1.75, "Al5": -1.92, "Al6": -1.98}, "mean_basin_volumes_Å3": {"Mg": 8.2, "Ag": 39.8, "Al": 35.4}}, "ground_state": {"method": "r²SCAN", "program": "our DFT code", "energy_above_hull_meV_per_atom": 1, "magnetic_order": "none"}, "run_times": {"this_property": ["Our DFT code, r²SCAN single point with Bader charges (29 atoms, 180 k-points): 50 s on 16 vCPUs (AMD EPYC)."]}}